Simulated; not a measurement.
{"step": "Al(CH3)2(Cp)* → Al(CH3)2* + (Cp)*", "abbreviations": {"Cp": "cyclopentadienyl, C5H5"}, "face": "Al₃Ti(110)", "about": "Part of a network of reactions for the thermal atomic layer deposition of Al3Ti on itself. The slab was cut from the crystal at rev-vdW-DF2's lattice (a = 3.833, c = 8.610 Å), and is 8.1 Å thick, with its lowest 57% of atoms held and Al outermost. In rev-vdW-DF2 it had the lowest surface energy of 23 endings of 9 low-index faces that aren't polar, each in its smallest cell, at chemical potentials midway between those of the film's equilibria with its two neighbouring solids. In rev-vdW-DF2's tests of this slab with Cl, CO and an adatom, a finer k-mesh than the energies' moved an energy of adsorption by up to 0.03 eV (1.9%), a wider cell (where the site was the same) by 0.007 eV (0.5%), and more held layers by 0.07 eV (4.5%), where the percentages are of those energies' mean size.", "method": "Plane-wave PAW DFT in our DFT code. rev-vdW-DF2 made the structures and vibrations, from starts that learned potentials proposed, and r²SCAN+rVV10, optB88-vdW and RPBE are single points on those structures. optB88-vdW is close kin to rev-vdW-DF2, so their agreement shows little, and RPBE has no dispersion, so it binds large fragments too weakly. A star marks what is adsorbed. Each fragment is alone in its cell on a clean face, where a film that grows is crowded and rough. Energies are electronic, with no zero-point energy unless they say so. The slab is Al66Ti18, with its lowest 48 atoms held, in a cell of 1.40 nm² by 25 Å, with a dipole correction. Its k-mesh is 2×2 shifted for structures and 3×3 shifted for energies, which are extrapolated from a Gaussian smearing of 0.2 eV. Each energy had a search for lower electronic states. rev-vdW-DF2's also tested for a magnet, and the other methods have spin only where it found one. Wavenumbers are with the slab held still, so by the reduced mass the stretch of a bond to one of its atoms is too low, by up to about half where that atom is much the lighter. Reactants and products are each at their lowest found, and apart, from runs that aren't among those timed here. Free molecules and solids were relaxed in rev-vdW-DF2 too, in cells and meshes of their own, and each method has one cutoff for them and the slab. Atoms count as bonded within 1.22 times the sum of their covalent radii plus 0.1 Å, and hollows of different stacking aren't told apart.", "search": "The learned potential PET-MAD began 32 scans, and refined the lowest, which it also tried at 24 other places. Another learned potential climbed from 32 copies of the lowest tops. DFT tried 3 of the lowest paths, and a lower one may exist. Moves between sites and conformers are taken to be faster than the step. One calculator jumped between all these structures, which is the likely cause of any warning on its trajectory's energy.", "known_errors": ["Against 15 barriers of small molecules on Ru, Rh, Ir and NiAl, derived from measurements (three are those of functionals that match molecular beams, one of them RPBE), the mean absolute error was 0.41 eV (46% of the mean size) in rev-vdW-DF2, 0.50 (55%) in r²SCAN+rVV10, 0.35 (39%) in optB88-vdW and 0.16 (18%) in RPBE. On average rev-vdW-DF2 put the 7 from the gas 0.56 eV (77%) too low, the 5 splittings on the surface 0.29 eV (31%) too low and the 3 recombinations 0.28 eV (22%) too high. In rev-vdW-DF2, 29 differences between them of over 0.2 eV (0.87 on average) were 58% off, and 86% had the right sign. So rev-vdW-DF2 missed our pass mark (0.2 eV and 25%, with differences under 50% off and 85% right in sign). RPBE met it. Trends between faces are barely tested. No measured case had a halogen, a precursor or a large ligand, or was on Mo or a silicide.", "In all 26 whole reactions that were checked against tabulated enthalpies (of metal halides, carbonyls and RuO₄), all four methods put the way from the gaseous precursor to the film too far uphill, by a mean 1.6 to 1.9 eV a molecule (47% to 57% of the mean size). Their spread doesn't show this error, and how it's shared among the steps is unknown.", "A random 162 steps were searched again on PET-MAD alone, about three times as hard and from another seed. In rev-vdW-DF2 its top was over 0.1 eV lower (about 14% of a typical barrier) in 24, and that much higher in 11. Only 10 of the lower ones were converged saddles that lead to the products, and those were at most 0.5 eV lower.", "As a test of the program alone, VASP made r²SCAN+rVV10 single points on the same structures for 1099 steps of smaller fragments without spin. Its barriers differed from our DFT code's by a mean 0.004 eV (0.6% of their mean size), and by at most 0.03."], "outcome": "The top is a saddle that was converged on DFT's forces, with a negative curvature along its mode. DFT relaxations from its two sides gave the structures before and after it. Those could stop at 0.05 eV/Å, so either may be a shelf and no true minimum.", "top_above_the_free_molecule_eV": {"rev-vdW-DF2": -0.55, "r²SCAN+rVV10": -0.54, "optB88-vdW": -0.57, "RPBE": 0.63, "range": "1.20 eV, 210% of their mean size (0.03 eV without RPBE)", "signs": "differ, but only by RPBE's"}, "rates": {"about": "By transition-state theory, at kT/h over the highest in free energy of the top and the two sides, with no tunnelling, diffusion or count of equivalent paths. Where two fragments meet, a constant is per site, and is to be multiplied by both coverages. The adsorbate's atoms vibrate harmonically on a rigid slab, with imaginary modes and those under 50 cm⁻¹ raised to that, which understates the entropy of what is loosely bound.", "°C": [200, 300, 400], "backward": {"rev-vdW-DF2_zero_point_change_to_the_top_eV": 0.0, "rev-vdW-DF2_prefactor_over_the_top_at_300_°C_per_s": "7.2e+11", "log10_rate_constant_per_s": {"rev-vdW-DF2": [2.8, 4.4, 5.5], "r²SCAN+rVV10": [2.3, 4.0, 5.2], "optB88-vdW": [3.1, 4.6, 5.7], "RPBE": [1.7, 3.5, 4.7], "range": [1.4, 1.1, 1.0], "range_without_RPBE": [0.8, 0.6, 0.5]}}}, "in_rev-vdW-DF2": {"apart": {"Al(CH3)2*": "Al to 4 Al and 1 Ti", "(Cp)*": "C to 1 Al (×2)"}, "along_the_path": {"before": {"eV_against_the_top_on_the_structures_mesh": -0.09, "parting_Al1–C12_Å": 2.22, "bonded": "Al to 2 Al; C to 1 Al"}, "top": {"eV_against_the_top_on_the_structures_mesh": 0.0, "parting_Al1–C12_Å": 2.5, "bonded": "Al to 3 Al; C to 1 Al"}, "after": {"eV_against_the_top_on_the_structures_mesh": -0.73, "parting_Al1–C12_Å": 4.54, "bonded": "Al to 3 Al and 1 Ti; C to 1 Al (×2)"}}, "at_the_top": {"bonds_to_the_slab_Å": {"Al1–Al(s)": [2.77, 2.81, 3.06], "C16–Al(s)": [2.28]}, "own_bonds_Å": {"Al1–C2": 1.99, "Al1–C6": 2.03, "Al1–C12": 2.5, "C10–C12": 1.43, "C12–C14": 1.42, "C14–C16": 1.42, "C10–C18": 1.39, "C16–C18": 1.45}, "bader_charge_e": -0.53, "bader_charges_e": {"Al1": 1.66, "C2": -0.69, "C6": -0.71, "C10": -0.04, "C12": -0.27, "C14": -0.11, "C16": -0.35, "C18": -0.12}, "work_function_eV": {"clean": 4.3, "with_it": 4.17}, "largest_move_of_a_slab_atom_Å": 0.15, "wavenumbers_cm-1": "41i 43 49 66 76 86 120 131 148 163 168 194 212 217 236 521 550 563 580 594 625 628 695 704 740 754 803 819 846 869 983 995 1038 1053 1107 1164 1174 1232 1339 1341 1379 1385 1392 1399 1402 1428 2888 2901 2958 2968 2989 2994 3065 3093 3109 3124 3147", "structure_Å": "Al1 0.00 0.00 1.89; C2 -0.20 -1.72 2.87; H3 -1.04 -2.37 2.59; H4 0.72 -2.32 2.84; H5 -0.35 -1.43 3.93; C6 1.49 1.01 2.83; H7 2.42 0.44 2.74; H8 1.71 2.06 2.57; H9 1.20 1.01 3.90; C10 -2.97 0.11 3.09; H11 -2.87 -0.93 3.38; C12 -1.93 1.08 3.05; H13 -1.00 1.04 3.63; C14 -2.48 2.32 2.60; H15 -1.97 3.28 2.56; C16 -3.86 2.10 2.34; H17 -4.60 2.90 2.24; C18 -4.15 0.72 2.66; H19 -5.13 0.25 2.61; Al(s) 0.00 -0.67 -1.10; Al(s) -1.36 1.54 0.04; Al(s) 1.34 1.56 -0.02; Al(s) -4.07 1.51 0.15"}}, "notes": ["Al(CH3)2(Cp)* has no energy, as it relaxed to Al(CH3)(Cp)* + CH3*.", "No barrier was sought between the gas and its adsorbed state."], "run_times": ["a search for a fragment's poses with the learned potential PET-MAD (103 atoms): 1,315 s on 16 vCPUs (AMD EPYC).", "a search for a step's saddles with the learned potential PET-MAD (103 atoms): 1,661 s on 16 vCPUs (AMD EPYC).", "rev-vdW-DF2 search for a saddle and its ends in our DFT code, with the learned potential PET-MAD choosing the steps, 2 runs (103 atoms): 646 to 1,025 s each on 16 vCPUs (AMD EPYC).", "rev-vdW-DF2 relaxation of a slab in our DFT code (84 atoms): 22 s on 16 vCPUs (AMD EPYC).", "rev-vdW-DF2 single point on a slab in our DFT code, with a search for lower electronic states, 3 runs (84 to 103 atoms): 16 to 289 s each on 16 vCPUs (AMD EPYC).", "r²SCAN+rVV10 single point on a slab in our DFT code, with a search for lower electronic states, 2 runs (84 to 103 atoms): 87 to 102 s each on 16 vCPUs (AMD EPYC).", "optB88-vdW single point on a slab in our DFT code, with a search for lower electronic states, 2 runs (84 to 103 atoms): 23 to 57 s each on 16 vCPUs (AMD EPYC, Intel Xeon).", "RPBE single point on a slab in our DFT code, with a search for lower electronic states, 2 runs (84 to 103 atoms): 21 to 43 s each on 16 vCPUs (AMD EPYC, Intel Xeon).", "searches for saddles and their ends with a learned potential, and not DFT (103 atoms): 29 s on one shared H100.", "rev-vdW-DF2 force constants of an adsorbate by finite differences in our DFT code, 4 runs (103 atoms): 274 to 2,073 s each on 16 vCPUs (AMD EPYC, Intel Xeon)."]}